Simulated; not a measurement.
{"formula": "TiNi15Ge4", "space_group": "P4/mmm", "property": "Bader charges", "method": {"name": "r²SCAN, with Bader's analysis of the density", "program": "our DFT code", "known_error": "In our tests on over 100 crystals, our DFT code's and VASP's mean charges of an element differed by 0.01 e in the median, and by about 0.3 e at most, in perchlorates, where our DFT code's match a calculation with all the electrons."}, "notes": ["Sites are numbered by element in the order of the structure's list, and are given only where an element's atoms differ by 0.05 e or more.", "A Bader charge is not an oxidation state: in a salt it's usually smaller, and in an alloy it also counts how the atoms share the space.", "Our own script averages the atoms' charges, and gives any maximum of the density on a bond between two like atoms of a non-metal or metalloid to those atoms.", "Electrons between the atoms, as in an electride, count as an atom's unless the density has a maximum there."], "values": {"mean_charges_e": {"Ti": 1.46, "Ni": -0.15, "Ge": 0.21}, "charges_of_unlike_sites_e": {"Ni1": -0.46, "Ni2": -0.07, "Ni3": -0.08, "Ni4": -0.07, "Ni5": -0.28, "Ni6": -0.07}, "mean_basin_volumes_Å3": {"Ti": 8.7, "Ni": 10.9, "Ge": 12.4}}, "structure": {"cell": {"a": 3.544, "c": 17.666}, "sites": [["Ti", "1a", 0, 0, 0], ["Ni", "1c", 0.5, 0.5, 0], ["Ni", "2e", 0, 0.5, 0.5], ["Ni", "2h", 0.5, 0.5, 0.2014], ["Ni", "2h", 0.5, 0.5, 0.4002], ["Ni", "4i", 0, 0.5, 0.1013], ["Ni", "4i", 0, 0.5, 0.3005], ["Ge", "2g", 0, 0, 0.201], ["Ge", "2g", 0, 0, 0.4004]], "relaxed_in": "r²SCAN", "starting_structure": "a calculated one from the Alexandria database"}, "ground_state": {"method": "r²SCAN", "program": "our DFT code", "energy_above_hull_meV_per_atom": 1, "magnetic_order": "none"}, "run_times": {"this_property": ["Our DFT code, r²SCAN single point with Bader charges (20 atoms, 1,014 k-points, spin-polarised): 10 min on 16 vCPUs (Intel Xeon)."]}}